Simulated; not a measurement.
{"formula": "Ti5Pd6Cu", "space_group": "Immm", "property": "magnetic ground state among collinear orders", "method": {"name": "r²SCAN", "program": "dft", "known_error": "On metals with no moment on V to Ni or in an f shell in our tests, it told rightly whether a magnet has a net moment or is an antiferromagnet in 4 of 7, gave moments to 7 of 18 that have no magnetic order, and made weak magnets' moments several times too large. Its competing phases and elements may have used any of our builds. Put on one zero, their energies agreed within 0.13 meV per atom in nine of ten, but about one magnetic run in fifty ended in another state."}, "notes": ["The moments are spins alone, and a site's is that within a sphere whose radius is about 0.4 of its atom's shortest bond.", "A label such as Ti1 counts that element's sites, in the structure's order.", "r²SCAN can give a metal moments that are too large, or that the real one lacks, and can choose the wrong order."], "caution": "Some of these results are doubtful; see the notes after them.", "values": {"magnetic_order": "antiferromagnetic", "kind_of_order_is_decided_in_this_method": false, "net_moment_μB_per_formula_unit": 0.0, "site_moments_μB": {"Ti1": [0.54, -0.54], "Ti2": [0.37, -0.37], "Ti3": [0.75, -0.75]}, "list_of_orders": [{"order": "the ground state's order (spins opposed in all of the Ti2–Ti3 pairs at 3.79 Å, none of the Ti3–Ti3 pairs at 3.89 Å and none at 3.96 Å)", "energy_meV_per_magnetic_atom": -0.7}, {"order": "parallel spins", "energy_meV_per_magnetic_atom": 0}, {"order": "spins opposed in half of the Ti2–Ti3 pairs at 3.79 Å, none of the Ti3–Ti3 pairs at 3.89 Å and none at 3.96 Å", "energy_meV_per_magnetic_atom": 0.2}]}, "structure": {"cell": {"a": 3.974, "b": 7.557, "c": 11.987}, "sites": [["Ti", "2a", 0, 0, 0], ["Ti", "4i", 0, 0, 0.3354], ["Ti", "4j", 0.5, 0, 0.162], ["Pd", "4h", 0, 0.2408, 0.5], ["Pd", "8l", 0, 0.2551, 0.167], ["Cu", "2d", 0.5, 0, 0.5]], "relaxed_in": "r²SCAN", "starting_structure": "a calculated one from the Alexandria database"}, "ground_state": {"method": "r²SCAN", "program": "dft", "energy_above_hull_meV_per_atom": 45}, "notes_on_the_results": {"notes": ["By their coarse meshes of k-points, the list's energies can be several meV off.", "The magnetic order is undecided, since the lowest states are too close to rank with confidence. One of them has a net moment of 3.4 μB per formula unit, and the values are for another. Spins are parallel out to 3.97 Å, and opposed in all of the Ti3–Ti3 pairs at 4.76 Å and in all of the Ti1–Ti3 pairs at 5.54 Å. That leaves out the Ti atoms with smaller moments. The spins form alternating (010) layers, 3.8 Å apart.", "This is the lowest state found from 27 collinear starts. The list's distances and energies, per magnetic atom, are from rougher runs with fewer k-points, on the structure relaxed from parallel spins. With the two compared states relaxed and with the full k-points, this state lies 1.2 meV per magnetic atom below parallel spins. The list leaves out further states, from +14.1 up. The atoms that count as magnetic here are 3/5 of the Ti."]}}